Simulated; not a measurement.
{"formula": "CaIn2As2O7", "space_group": "R32", "property": "spin–orbit splittings at the band edges", "method": {"name": "r²SCAN with spin–orbit coupling", "program": "dft", "known_error": "In our tests on 11 semiconductors with no atom heavier than tellurium, r²SCAN's split-off energies were typically 5% under the measured ones (in Carrier and Wei, arXiv:cond-mat/0403409), while its gaps are usually too narrow, and its spin splittings have had only one test against measurement (Sakano et al., arXiv:1205.3005)."}, "notes": ["The bands, and so the gap, were made self-consistent with spin–orbit coupling, with no atom moved.", "Coordinates of k are in the reciprocal axes of the conventional cell.", "The remaining notes are on the crystal's structure and ground state.", "The gap in r²SCAN is typically 20 to 30% too narrow, by our tests."], "structure": {"cell": {"a": 5.402, "c": 24.955}, "sites": [["Ca", "3a", 0, 0, 0], ["In", "6c", 0, 0, 0.4215], ["As", "6c", 0, 0, 0.2394], ["O", "3b", 0, 0, 0.5], ["O", "18f", -0.0022, 0.2864, 0.2748]], "relaxed_in": "r²SCAN", "starting_structure": "a guess, made by putting other elements into a known structure and scaling its cell"}, "values": {"r²SCAN_gap_without_the_coupling_eV": 3.24, "r²SCAN_gap_with_the_coupling_eV": 3.24, "valence_top_at": "zone-boundary point k = (0.5, 0, 0.5)", "conduction_bottom_at": "Γ", "valence_spin_splitting_meV": 0, "valence_spin_splitting_coefficient_α_eV_Å": "under 0.05", "conduction_spin_splitting_meV": 0, "conduction_spin_splitting_coefficient_α_eV_Å": "under 0.05"}, "ground_state": {"method": "r²SCAN", "program": "dft", "energy_above_hull_meV_per_atom": 154, "magnetic_order": "none"}, "notes_on_the_results": {"notes": ["Without the coupling, neither edge is a threefold level that lies clear of the other bands, so no split-off energy is given.", "Spins at the valence edge: the band's two branches lie within 1 meV of each other. Near the zone-boundary point k = (0.5, 0, 0.5) they have no splitting that is linear in k, or one with a coefficient under 0.05 eV Å. The fit gives about 0.005, which is too small to be resolved here.", "Spins at the conduction edge: the band's two branches lie within 1 meV of each other. Near Γ they have no splitting that is linear in k, or one with a coefficient under 0.05 eV Å. The fit gives about 0.007, which is too small to be resolved here."]}, "run_times": {"this_property": ["r²SCAN+SOC single point with band energies (12 atoms, 49 k-points, with a search for the band edges over many further k-points): 30 s on 16 vCPUs (AMD EPYC)."]}}